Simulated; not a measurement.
{"formula": "C15H14N2O2S", "space_group": "P-1", "property": "spin–orbit splittings at the band edges", "method": {"name": "r²SCAN with spin–orbit coupling", "program": "dft", "known_error": "In our tests on 11 semiconductors with no atom heavier than tellurium, r²SCAN's split-off energies were typically 5% under the measured ones (in Carrier and Wei, arXiv:cond-mat/0403409), while its gaps are usually too narrow, and its spin splittings have had only one test against measurement (Sakano et al., arXiv:1205.3005)."}, "notes": ["The bands, and so the gap, were made self-consistent with spin–orbit coupling, with no atom moved.", "The crystal has an inversion, which with time reversal keeps every level twofold, so no band's spins are split.", "Coordinates of k are in the reciprocal axes of the conventional cell.", "The remaining notes are on the crystal's structure and ground state.", "In a crystal of molecules, the gap in r²SCAN+rVV10 was typically 35 to 45% narrower than by G₀W₀ in our tests."], "caution": "The crystal's structure or ground state is in some doubt; see the notes after the results.", "values": {"r²SCAN_gap_without_the_coupling_eV": 2.38, "r²SCAN_gap_with_the_coupling_eV": 2.38, "valence_top_at": "zone-boundary point k = (−0.5, 0.5, 0.5)", "conduction_bottom_at": "zone-boundary point k = (0.5, 0, −0.5)", "valence_spin_splitting_meV": 0, "valence_spin_splitting_coefficient_α_eV_Å": 0, "conduction_spin_splitting_meV": 0, "conduction_spin_splitting_coefficient_α_eV_Å": 0}, "structure": {"cell": {"a": 5.325, "b": 9.707, "c": 12.906, "alpha": 88.35, "beta": 90.95, "gamma": 90.16}, "sites": [["C", "2i", 0.0183, 0.243, 0.0979], ["C", "2i", 0.0757, 0.151, 0.7123], ["C", "2i", 0.0494, 0.7759, 0.4929], ["C", "2i", 0.0362, 0.5128, 0.1665], ["C", "2i", 0.146, 0.5772, 0.7965], ["C", "2i", 0.1561, 0.7128, 0.8306], ["C", "2i", 0.1627, 0.2808, 0.5546], ["C", "2i", 0.1413, 0.9023, 0.3338], ["C", "2i", 0.2271, 0.2413, 0.6567], ["C", "2i", 0.2015, 0.3336, 0.0615], ["C", "2i", 0.2333, 0.4281, 0.4087], ["C", "2i", 0.1991, 0.8673, 0.4367], ["C", "2i", 0.2111, 0.4678, 0.096], ["C", "2i", 0.3444, 0.8061, 0.7829], ["C", "2i", 0.3958, 0.9861, 0.1865], ["H", "2i", 0.0166, 0.1376, 0.0722], ["H", "2i", 0.0427, 0.469, 0.4114], ["H", "2i", 0.1238, 0.1237, 0.792], ["H", "2i", 0.0437, 0.618, 0.1922], ["H", "2i", 0.1056, 0.7478, 0.5715], ["H", "2i", 0.2817, 0.5447, 0.7406], ["H", "2i", 0.2412, 0.3476, 0.3516], ["H", "2i", 0.3355, 0.2979, 0.0059], ["H", "2i", 0.364, 0.5105, 0.3891], ["H", "2i", 0.3955, 0.2833, 0.6923], ["H", "2i", 0.385, 0.9138, 0.9187], ["H", "2i", 0.3533, 0.5388, 0.0675], ["H", "2i", 0.3813, 0.0743, 0.3226], ["H", "2i", 0.3674, 0.9085, 0.4729], ["O", "2i", 0.3123, 0.3764, 0.5085], ["O", "2i", 0.4154, 0.7889, 0.6938], ["N", "2i", 0.3033, -0.0046, 0.2814], ["N", "2i", 0.4336, 0.9117, 0.8424], ["S", "2i", 0.3261, 0.8626, 0.1022]], "relaxed_in": "r²SCAN+rVV10", "starting_structure": "a measured one from the Crystallography Open Database"}, "ground_state": {"method": "r²SCAN+rVV10", "program": "dft", "energy_above_hull_meV_per_atom": 201, "magnetic_order": "none"}, "notes_on_the_results": {"notes": ["Without the coupling, neither edge is a threefold level that lies clear of the other bands, so no split-off energy is given.", "The remaining notes are on the crystal's structure and ground state.", "The crystal's relaxation moved far from the starting structure.", "Its volume ends 7% smaller than in the measured structure from which it began. The calculation leaves out thermal and zero-point expansion."]}, "run_times": {"this_property": ["r²SCAN single point, 2 runs (68 atoms): 11 s (16 k-points) and 30 s (60 k-points) on 16 vCPUs (Intel Xeon).", "r²SCAN single point with band energies, 2 runs (68 atoms, 16 k-points): 32 s (bands at 15 k-points) and 53 s (bands at 82 k-points) on 16 vCPUs (Intel Xeon).", "r²SCAN+SOC single point with band energies (68 atoms, 16 k-points, with a search for the band edges over many further k-points): 40 s on 16 vCPUs (Intel Xeon).", "Together these used 44 vCPU-minutes."]}}